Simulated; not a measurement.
{"formula": "Y6Pt2Te3Se", "space_group": "C2/m", "property": "optical response and colour of a metal", "method": {"name": "r²SCAN+rVV10", "program": "dft", "known_error": "In our tests on 21 metals, its reflectance near 633 nm missed the measured one by 4 percentage points in the median, but by 19 to 28 in copper, TiN and AuAl₂, and in an earlier test by 38 in VN."}, "notes": ["The spectrum is that of independent particles, without local fields or spin–orbit coupling. The free electrons' damping isn't calculated, but taken as 0.1 eV. The transitions between bands are smeared by 0.1 eV, and their lifetimes, which would smooth peaks and dips, are left out.", "A reflectance is a flat surface's at normal incidence, and the colour is that of its mirror reflection in daylight. They and ε are means over polarisations. The film is free-standing and has that mean ε, and the sunlight is AM1.5G. The sphere is far smaller than the wavelength, and a value for a range is a mean over photon energy. The dip is the lowest clear local minimum from 390 to 750 nm, and its place is only rough.", "The lowest plasmon is taken as the first energy at which ε₁ rises through zero with an ε₂ under 2, or under 5 if that zero is sharp. The strongest peak of energy loss can lie far higher. Over 8 eV ε₁ often grazes zero, so the plasmon can be many eV wide, and another zero could have counted. Its energy hasn't been tested against measurement."], "structure": {"cell": {"a": 7.19, "b": 12.48, "c": 7.589, "beta": 108.34}, "sites": [["Y", "4i", 0.2236, 0, 0.2152], ["Y", "8j", 0.247, 0.326, 0.2169], ["Pt", "4g", 0, 0.1677, 0], ["Te", "2c", 0, 0, 0.5], ["Te", "4h", 0, 0.3391, 0.5], ["Se", "2b", 0, 0.5, 0]], "relaxed_in": "r²SCAN+rVV10", "starting_structure": "a calculated one from the Alexandria database"}, "values": {"unscreened_plasma_energy_of_free_electrons_eV": 1.94, "least_unscreened_plasma_energy_over_polarisations_eV": 1.69, "polarisation_of_plasmon_and_onset": "in the direction in which the crystal conducts best", "lowest_plasmon_eV": 14.92, "interband_onset_eV": null, "reflectance_percent": {"450 nm": 34, "550 nm": 29, "633 nm": 24, "650 nm": 23}, "permittivity_at_633_nm": {"ε1": 6.9, "ε2": 4.0}, "dip_in_reflectance": {"wavelength_nm": 730, "reflectance_percent": 17}, "interband_ε2": {"0.5 eV": 48, "0.75 eV": 29, "1 eV": 16, "1.25 eV": 8.1, "1.5 eV": 4.3, "2 eV": 4.3, "3 eV": 8.9, "5 eV": 8.9}, "colour_CIELAB": {"L*": 60, "a*": -2, "b*": -7, "C*": 7}, "sunlight_absorbed_by_an_opaque_piece_percent": 61, "daylight_through_a_10_nm_film_percent": 54, "width_of_hyperbolic_range_eV": 0.0, "absorption_of_a_small_sphere_in_water_um2_per_um3": {"400 to 700 nm": 10, "700 to 1350 nm": 14}, "mean_interband_ε2_from_800_to_2500_nm": 18}, "ground_state": {"method": "r²SCAN+rVV10", "program": "dft", "energy_above_hull_meV_per_atom": 29, "magnetic_order": "none"}, "notes_on_the_results": {"notes": ["The free electrons' plasma energy is 1.94 eV (2.2 at 40° from c, 1.9 at 22° from a and 1.7 along b). The plasmon is given for light polarised in the direction in which the crystal conducts best. That polarisation's ε₁ first rises through zero at 1.30 eV, but with an ε₂ of 7.0 that is too damped to count as a plasmon. The lowest zero that is sharp, or has little loss, is the plasmon at 14.92 eV.", "Up to 8 eV, the mean ε₂ of the transitions between bands has a local peak of 10 at 5.4 eV. For light polarised in the direction in which the crystal conducts best, the ε₂ of the transitions between bands is already over 1 at 0.3 eV, the lowest energy that is looked at, so no onset is given. A clear window, in which it stays under 1 just above the plasmon, is looked for only where the plasmon lies under 5 eV.", "At 633 nm, depending on the polarisation, the reflectance runs from 21 to 29%, a contrast of 8 points.", "Between 0.5 and 5 eV, a small sphere of it in water absorbs with its most prominent peak at 1.44 eV, where its cross-section for each volume is 31 μm² per μm³ and ε is −3.4 + 3.3i for the polarisation that absorbs most. By 5 eV that cross-section has risen further, to 40. The sphere's plasmon needs ε₁ near −3.5 and a small ε₂.", "From 1.06 eV to 1.59 eV, ε₁ is negative for one polarisation and positive for another, and that is the widest of several such stretches. But to count as hyperbolic it has to be larger in size than ε₂ in both, and no such range is 0.05 eV wide. Within that stretch it comes nearest at 1.50 eV, where ε is −1.9 + 3.1i along a and 3.5 + 6.6i perpendicular to the ab plane.", "The remaining notes are on the crystal's structure and ground state.", "Spin–orbit coupling takes the ground state's density of states at the Fermi level from 0.50 to 0.40 per eV per atom."]}, "run_times": {"this_property": ["r²SCAN+rVV10 single point with independent-particle optics (12 atoms, 192 k-points, 213 bands, k·p interpolation between the k-points): 54 s on 16 vCPUs (AMD EPYC)."]}}